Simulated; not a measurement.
{"formula": "ZnO", "space_group": "P6_3mc", "property": "the electronic and static permittivities, Born charges and optical vibrations at Γ", "method": {"name": "the dielectric response, starting from the crystal as relaxed in PBE", "program": "our DFT code", "run_in": "PBE", "as_run": ["Our DFT code calculated the response to a field and the vibrations at Γ by perturbation theory in PBE, for the relaxed crystal. The k-mesh may be coarse for the vibrations. It wasn't refined further, since a small error in their forces would change the static permittivity by under 4%."], "by_quantity": ["birefringence: PBE, of the electrons alone, at long wavelengths; in size", "refractive index: PBE, of the electrons alone, at long wavelengths"], "in_general": "Perturbation theory gives the electronic permittivity and, except in most magnets, the Born charges. Where it can't take the ground state's functional, another stands in. Harmonic vibrations give the ions' part. Against measurements, r²SCAN's electronic permittivity was typically 5% off (HSE06's 2%), at worst 31% high or 66% low, and the top frequency 3%. Across 120 crystals, r²SCAN's static permittivity was typically 4% off below 20, and 21% above. Our DFT code gives the electrons' response and force constants. A repeat uses VASP. Our own scripts take slopes where runs give only forces or Berry phases, impose symmetry and sum rules, find the modes, and apply Gonze and Lee's formulas.", "caveats": ["In our tests r²SCAN's ε∞ was 7% above measurement in GaAs, but 29% in Cu₂O, whose band edge has d states."]}, "notes": ["Our DFT code calculated the response to a field and the vibrations at Γ by perturbation theory in PBE, for the relaxed crystal. The k-mesh may be coarse for the vibrations. It wasn't refined further, since a small error in their forces would change the static permittivity by under 4%."], "caution": "Some of these results are doubtful; see the notes after them.", "structure": {"cell": {"a": 3.279, "c": 5.293}, "sites": [["Zn", "2b", "1/3", "2/3", 0], ["O", "2b", "1/3", "2/3", 0.3791]], "relaxed_in": "PBE", "starting_structure": "a measured one from the Crystallography Open Database"}, "values": {"electronic_permittivity": 5.23, "static_permittivity": 10.8, "refractive_index": 2.287, "birefringence": 0.013, "lowest_optical_vibration_at_Γ_in_cm⁻¹": 91, "highest_vibration_at_Γ_without_the_longitudinal_shift_in_cm⁻¹": 509, "highest_vibration_at_Γ_with_the_longitudinal_shift_in_cm⁻¹": 519}, "notes_on_the_results": {"notes": ["Electronic permittivity ε∞, with the ions held: 5.21 in the plane of a and b and 5.27 along c, with a mean of 5.23. Well below the gap and above the vibrations, the mean gives a refractive index of 2.287, and the birefringence is 0.013, with the higher index for a field along c. In PBE, whose gaps are usually too narrow, the least direct gap is only 0.75 eV, so the index and the figures that follow from it may be too large. In our tests r²SCAN's ε∞ was 7% above measurement in GaAs, but 29% in Cu₂O, whose band edge has d states.", "Born charges in e, as means over directions: Zn +2.15, O −2.15. For a shift and a field along c they are +2.19 and −2.19.", "Static permittivity, with the ions free and the cell held: 10.5 in the plane of a and b and 11.5 along c, with a mean of 10.8. Of the 5.61 that the ions add to the mean, 3.53 comes from the vibration at 365 cm⁻¹ (kinetic energy 80% O and 20% Zn) and 2.08 from that at 345 cm⁻¹ (80% O and 20% Zn). The polar vibrations' mean frequency, weighted by what each adds and taken over inverse squares, is 357 cm⁻¹.", "Optical vibrations at Γ, without the longitudinal shift, in cm⁻¹: 91 (×2), 245, 345*, 365* (×2), 395 (×2), 509. Those marked * are infrared-active. The lowest one's kinetic energy is 86% Zn and 14% O, and the highest one's 99% O. With the field that a long polar wave brings, the highest frequency in any direction is 519 cm⁻¹, and that vibration's kinetic energy is 80% O and 20% Zn."], "on_the_method": {"caveats": ["In PBE, whose gaps are usually too narrow, the least direct gap is only 0.75 eV, so the index and the figures that follow from it may be too large."]}}, "run_times": {"this_calculation": ["Our DFT code, PBE DFPT Γ-point phonons, permittivity and Born charges with their ground state (4 atoms, 847 k-points, 3,240-point non-uniform k-mesh for the field's response in a reduced basis): 71 s on 4 vCPUs (Intel Xeon)."]}}